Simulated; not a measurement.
{"material": "amorphous Ga₀.₉Zr₀.₁O₁.₅₅ on 4H-SiC", "family": "amorphous insulators on GaN and silicon carbide", "design": {"channel": "4H-SiC", "host": "Ga", "guest": "Zr", "share": 0.1, "nitrogen": 0}, "what": "one cell of amorphous Ga₀.₉Zr₀.₁O₁.₅₅", "formula": "Ga42Zr5O73", "method": "Quenched from the melt with the learned potential PET-MAD, which also gave the vibrations, and relaxed with its cell in r²SCAN (our DFT code). The gap with vibrations is from one snapshot, so its difference from the gap at rest is noisy. A gap is at Γ. It passes over one filled level for every 20 anions, and up to as many empty ones that are spread over fewer than ten atoms. The optical permittivity is from r²SCAN in VASP.", "check_against_measurements": {"summary": "Barriers for holes were compared with 18 photoemission values from three groups, mostly of simple oxides on GaN. A change of insulator within one group's values was 0.63 eV off, against 1.03 eV for predicting no change, but among the metal oxides alone it was hardly better than predicting no change. Barriers for electrons failed the same check (1.6 eV off, no better than no change), and oxynitrides, the interface's own dipole and the other properties are unchecked.", "properties": {"barrier for holes": {"bar": "missed, with an error in a change of 0.63 eV, where 0.5 was allowed and predicting no change gives 1.03", "least_change_taken_as_resolved": "0.65 eV"}}, "failed": {"barrier for electrons": "an error in a change of 1.63 eV, against a bar of 0.50 and 1.60 for predicting no change"}}, "known_limit": "Against 12 measured cases on GaN and SiC, ten of this method's conduction edges were within about 0.8 eV, as often high as low. MgO's was about 3 eV too low, and that of an oxide of Al and Ti 1.5 eV too high. So a change in the barrier for electrons between insulators was no better than predicting none.", "caveats": ["By our own rule, a cell is partly crystallised if its cations' strongest Bragg peak is over half a perfect crystal's. Glassy ones have 0.15 to 0.4 of it, and some lie between.", "The hybrid's gaps of these glasses can miss those of real films by about 2 eV either way. Silica's is 9.9 eV against a measured 8.9 (Afanas'ev and Stesmans, 2000), and MgO's barriers on GaN are 2.3 eV for holes and 0.1 for electrons, against a measured 1.2 and 2.8 (Supardan and colleagues, 2019)."], "quench_ps": 15.0, "partly_crystallised": false, "density_g_cm3": 5.077, "optical_permittivity_zz": 3.548, "gap_ev": {"r2scan": 3.016, "hse06": 4.149, "dielectric_dependent_pbe0": 5.207, "dielectric_dependent_pbe0_with_vibrations": 5.09}, "cations": {"Ga": {"anions_around": 4.548, "median_bond_angstrom": 1.888}, "Zr": {"anions_around": 6.4, "median_bond_angstrom": 2.152}}, "largest_force_left_ev_angstrom": 0.036, "structure_from_learned_potential": {"lattice_angstrom": [[11.423, 0.0, 0.0], [0.0, 11.423, 0.0], [0.0, 0.0, 11.423]], "sites_fractional": [["O", 0.9178, 0.2577, 0.891], ["Ga", 0.3879, 0.3206, 0.3312], ["O", 0.2085, 0.2064, 0.9145], ["O", 0.8047, 0.8157, 0.0623], ["Ga", 0.9972, 0.133, 0.4909], ["O", 0.2454, 0.4713, 0.8221], ["Ga", 0.5641, 0.7007, 0.2347], ["O", 0.6738, 0.8016, 0.3051], ["O", 0.5365, 0.1733, 0.3423], ["Ga", 0.8844, 0.3528, 0.4712], ["O", 0.0549, 0.6506, 0.9553], ["O", 0.9557, 0.9862, 0.4459], ["O", 0.297, 0.561, 0.0571], ["Zr", 0.7934, 0.939, 0.3566], ["O", 0.5136, 0.1424, 0.0921], ["O", 0.5058, 0.3782, 0.2283], ["O", 0.1975, 0.9311, 0.3396], ["O", 0.9818, 0.2486, 0.3758], ["Ga", 0.8835, 0.4931, 0.2497], ["Ga", 0.4843, 0.2105, 0.7273], ["O", 0.4887, 0.3635, 0.7661], ["O", 0.4197, 0.5916, 0.6222], ["O", 0.544, 0.9135, 0.0117], ["O", 0.0898, 0.5525, 0.5805], ["O", 0.7862, 0.6153, 0.4734], ["Ga", 0.0183, 0.674, 0.7869], ["Ga", 0.2712, 0.6003, 0.2636], ["O", 0.9824, 0.0611, 0.913], ["Ga", 0.9829, 0.5036, 0.9927], ["Ga", 0.0547, 0.8744, 0.3834], ["O", 0.7397, 0.0937, 0.443], ["Ga", 0.5165, 0.0559, 0.231], ["O", 0.913, 0.3549, 0.1616], ["Ga", 0.6983, 0.2052, 0.3314], ["Ga", 0.5896, 0.4521, 0.8601], ["O", 0.4742, 0.5645, 0.8666], ["O", 0.3924, 0.0055, 0.4414], ["Ga", 0.3791, 0.4829, 0.734], ["O", 0.4893, 0.4065, 0.4469], ["Ga", 0.7698, 0.0918, 0.1194], ["O", 0.8303, 0.4558, 0.9574], ["O", 0.5756, 0.1515, 0.608], ["O", 0.0961, 0.2961, 0.6704], ["Ga", 0.1746, 0.6915, 0.5556], ["O", 0.6152, 0.3688, 0.9942], ["Ga", 0.4748, 0.1325, 0.4877], ["O", 0.2827, 0.6514, 0.4316], ["Ga", 0.9794, 0.2185, 0.2191], ["O", 0.652, 0.7023, 0.6359], ["Ga", 0.1874, 0.7078, 0.0415], ["Ga", 0.2557, 0.0836, 0.3832], ["O", 0.4214, 0.9297, 0.2263], ["O", 0.9333, 0.8369, 0.2778], ["O", 0.7245, 0.4885, 0.211], ["O", 0.9365, 0.5908, 0.1347], ["Ga", 0.4925, 0.7347, 0.6449], ["Ga", 0.6129, 0.451, 0.34], ["O", 0.9988, 0.5011, 0.8003], ["O", 0.1672, 0.713, 0.7264], ["O", 0.3305, 0.7752, 0.9962], ["O", 0.8057, 0.0182, 0.7095], ["O", 0.8887, 0.217, 0.5763], ["Ga", 0.5021, 0.3047, 0.0894], ["Ga", 0.2604, 0.1735, 0.0925], ["O", 0.0941, 0.389, 0.0066], ["O", 0.1553, 0.1243, 0.5061], ["O", 0.7307, 0.345, 0.4043], ["Ga", 0.6642, 0.8022, 0.9893], ["Zr", 0.7981, 0.8353, 0.7015], ["O", 0.0968, 0.1789, 0.1163], ["Ga", 0.7555, 0.5738, 0.6318], ["Ga", 0.8408, 0.1154, 0.8415], ["Ga", 0.7584, 0.3818, 0.0876], ["O", 0.0899, 0.8543, 0.0329], ["O", 0.7083, 0.4893, 0.7637], ["O", 0.2891, 0.4539, 0.3309], ["O", 0.4234, 0.8214, 0.7551], ["O", 0.3308, 0.1622, 0.696], ["O", 0.7317, 0.0773, 0.9641], ["O", 0.2876, 0.4148, 0.6043], ["Ga", 0.4282, 0.6429, 0.9976], ["Ga", 0.2712, 0.8419, 0.7199], ["O", 0.6979, 0.8115, 0.8356], ["Ga", 0.7464, 0.1399, 0.61], ["Ga", 0.2471, 0.4219, 0.9769], ["O", 0.3983, 0.7106, 0.248], ["O", 0.5794, 0.6062, 0.3643], ["O", 0.5032, 0.7932, 0.4894], ["Zr", 0.9556, 0.7663, 0.1194], ["O", 0.2019, 0.9595, 0.8066], ["O", 0.3089, 0.0346, 0.0163], ["O", 0.743, 0.2322, 0.756], ["O", 0.8881, 0.6734, 0.6729], ["O", 0.8942, 0.0783, 0.2149], ["O", 0.3068, 0.1774, 0.253], ["O", 0.5711, 0.6851, 0.0697], ["O", 0.152, 0.6883, 0.1983], ["Ga", 0.1279, 0.4477, 0.7005], ["Ga", 0.2315, 0.2477, 0.5966], ["Ga", 0.6635, 0.7293, 0.4571], ["Ga", 0.9505, 0.606, 0.5038], ["O", 0.7599, 0.8614, 0.5149], ["O", 0.3437, 0.2281, 0.4665], ["O", 0.2622, 0.8337, 0.5565], ["O", 0.4708, 0.109, 0.8502], ["O", 0.7145, 0.239, 0.1687], ["O", 0.961, 0.8321, 0.8024], ["O", 0.3452, 0.3149, 0.0511], ["Ga", 0.2961, 0.0896, 0.848], ["Ga", 0.57, 0.0626, 0.9606], ["O", 0.0417, 0.7412, 0.4719], ["O", 0.675, 0.0163, 0.2288], ["Ga", 0.0607, 0.9262, 0.8893], ["Ga", 0.3872, 0.9062, 0.0696], ["Ga", 0.0558, 0.2158, 0.9587], ["Ga", 0.3648, 0.5065, 0.4841], ["Zr", 0.8545, 0.3801, 0.7794], ["Zr", 0.3594, 0.8308, 0.395], ["O", 0.9545, 0.4837, 0.3897], ["O", 0.8616, 0.4433, 0.6069]]}, "structure_after_r2scan": {"lattice_angstrom": [[11.403, -0.021, 0.031], [-0.021, 11.591, 0.077], [0.031, 0.077, 11.266]], "sites_fractional": [["O", 0.9121, 0.2576, 0.9035], ["Ga", 0.3849, 0.3239, 0.3315], ["O", 0.21, 0.2026, 0.9138], ["O", 0.805, 0.8101, 0.0581], ["Ga", 0.9956, 0.1297, 0.4896], ["O", 0.2451, 0.4737, 0.8252], ["Ga", 0.5654, 0.7021, 0.2349], ["O", 0.6767, 0.8004, 0.3024], ["O", 0.5372, 0.1717, 0.3443], ["Ga", 0.8868, 0.3503, 0.4757], ["O", 0.054, 0.6508, 0.9559], ["O", 0.956, 0.9846, 0.446], ["O", 0.2975, 0.5636, 0.0631], ["Zr", 0.793, 0.9403, 0.3536], ["O", 0.5137, 0.1416, 0.0913], ["O", 0.5062, 0.3755, 0.2284], ["O", 0.1967, 0.9336, 0.3388], ["O", 0.9834, 0.248, 0.3762], ["Ga", 0.8835, 0.4892, 0.2522], ["Ga", 0.4833, 0.2144, 0.7286], ["O", 0.4876, 0.3647, 0.7673], ["O", 0.4183, 0.5916, 0.6215], ["O", 0.5435, 0.9128, 0.01], ["O", 0.0905, 0.5545, 0.582], ["O", 0.7919, 0.6159, 0.4714], ["Ga", 0.0173, 0.6743, 0.7866], ["Ga", 0.2727, 0.603, 0.2591], ["O", 0.9865, 0.0641, 0.9008], ["Ga", 0.9857, 0.5025, 0.995], ["Ga", 0.0539, 0.8746, 0.3812], ["O", 0.7404, 0.0927, 0.4435], ["Ga", 0.5153, 0.0566, 0.2339], ["O", 0.912, 0.3545, 0.1632], ["Ga", 0.6975, 0.2084, 0.337], ["Ga", 0.5873, 0.453, 0.8616], ["O", 0.4723, 0.5632, 0.8688], ["O", 0.3903, 0.0068, 0.4437], ["Ga", 0.3781, 0.4822, 0.7341], ["O", 0.487, 0.4088, 0.4479], ["Ga", 0.767, 0.0953, 0.121], ["O", 0.8314, 0.4587, 0.96], ["O", 0.5748, 0.157, 0.6081], ["O", 0.0948, 0.2986, 0.6738], ["Ga", 0.1757, 0.6919, 0.555], ["O", 0.6169, 0.3659, 0.9938], ["Ga", 0.4706, 0.1328, 0.4907], ["O", 0.2838, 0.6526, 0.4298], ["Ga", 0.9795, 0.2189, 0.2182], ["O", 0.6522, 0.697, 0.6317], ["Ga", 0.1859, 0.7133, 0.0391], ["Ga", 0.2539, 0.0835, 0.3833], ["O", 0.4209, 0.9308, 0.2277], ["O", 0.9327, 0.8399, 0.2747], ["O", 0.7247, 0.4852, 0.2125], ["O", 0.9389, 0.5889, 0.1386], ["Ga", 0.4936, 0.7318, 0.6426], ["Ga", 0.6121, 0.4508, 0.3414], ["O", 0.9992, 0.4999, 0.8034], ["O", 0.1675, 0.713, 0.7275], ["O", 0.3308, 0.7762, 0.994], ["O", 0.8017, 0.018, 0.7104], ["O", 0.8898, 0.2132, 0.5773], ["Ga", 0.5025, 0.3013, 0.0895], ["Ga", 0.2603, 0.1723, 0.0896], ["O", 0.0964, 0.3892, 0.0092], ["O", 0.154, 0.1251, 0.5082], ["O", 0.7307, 0.3452, 0.4094], ["Ga", 0.663, 0.8029, 0.9872], ["Zr", 0.7996, 0.8368, 0.6991], ["O", 0.0959, 0.1771, 0.1151], ["Ga", 0.759, 0.573, 0.6329], ["Ga", 0.8406, 0.117, 0.8408], ["Ga", 0.7583, 0.3804, 0.0892], ["O", 0.0872, 0.8539, 0.0285], ["O", 0.7083, 0.4885, 0.7658], ["O", 0.2893, 0.4573, 0.3285], ["O", 0.425, 0.8173, 0.7537], ["O", 0.3305, 0.1655, 0.6952], ["O", 0.7317, 0.0756, 0.9645], ["O", 0.2858, 0.4153, 0.6042], ["Ga", 0.4277, 0.6452, 0.998], ["Ga", 0.2728, 0.8397, 0.7201], ["O", 0.6949, 0.8109, 0.8312], ["Ga", 0.7449, 0.1403, 0.6112], ["Ga", 0.249, 0.4264, 0.983], ["O", 0.4002, 0.7134, 0.2455], ["O", 0.5824, 0.6051, 0.3642], ["O", 0.5036, 0.7934, 0.4857], ["Zr", 0.9545, 0.7623, 0.1184], ["O", 0.2044, 0.9582, 0.8033], ["O", 0.3088, 0.0328, 0.0165], ["O", 0.7453, 0.2331, 0.7569], ["O", 0.8876, 0.6729, 0.6759], ["O", 0.8924, 0.081, 0.216], ["O", 0.3063, 0.1772, 0.2514], ["O", 0.5713, 0.6853, 0.0681], ["O", 0.1525, 0.6933, 0.1983], ["Ga", 0.1278, 0.4482, 0.7027], ["Ga", 0.2288, 0.2498, 0.5965], ["Ga", 0.6671, 0.7269, 0.4555], ["Ga", 0.9543, 0.6044, 0.4999], ["O", 0.7606, 0.8601, 0.5135], ["O", 0.342, 0.2299, 0.4658], ["O", 0.2618, 0.833, 0.555], ["O", 0.4713, 0.107, 0.848], ["O", 0.7127, 0.2389, 0.1717], ["O", 0.9621, 0.8335, 0.7975], ["O", 0.3463, 0.3151, 0.0497], ["Ga", 0.2966, 0.0869, 0.8466], ["Ga", 0.5701, 0.0611, 0.9603], ["O", 0.0433, 0.7399, 0.4684], ["O", 0.6726, 0.0124, 0.2268], ["Ga", 0.0598, 0.9279, 0.8837], ["Ga", 0.387, 0.9053, 0.0696], ["Ga", 0.0566, 0.2151, 0.9556], ["Ga", 0.3635, 0.5087, 0.4827], ["Zr", 0.854, 0.3815, 0.7866], ["Zr", 0.3594, 0.8326, 0.3935], ["O", 0.958, 0.4794, 0.392], ["O", 0.8614, 0.4405, 0.6109]]}, "run_times": ["r²SCAN and HSE06 on the channel's crystal in our DFT code (8 atoms): 8 s on 16 vCPUs (Intel Xeon).", "melt, quench and vibrations of the glass with PET-MAD, 6 runs (120 atoms): 2,066 to 2,532 s each on 4 vCPUs (AMD EPYC).", "r²SCAN relaxation of the glass in our DFT code, 6 runs (120 atoms): 149 to 357 s each on 16 vCPUs (AMD EPYC, Intel Xeon).", "levels of the glass in our DFT code, once with HSE06 and twice with dielectric-dependent PBE0, 6 runs (120 atoms): 392 to 522 s each on 16 vCPUs (AMD EPYC).", "melt and quench of the insulator on the channel with PET-MAD, 10 runs (292 atoms): 1,098 to 2,072 s each on 16 vCPUs (AMD EPYC).", "r²SCAN relaxation of the stack in our DFT code, 10 runs (388 atoms): 188 to 617 s each on 16 vCPUs (AMD EPYC, Intel Xeon)."]}